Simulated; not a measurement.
{"material": "amorphous SiO₂/largely crystalline HfO₂ with an oxide layer of 50% Al and 50% Tc", "family": "dipole layers between amorphous silica and largely crystalline hafnia", "design": {"dopant": "Tc", "codopant": "Al", "share": 50}, "added_cations_1e14_per_cm2": {"Al": 3.63, "Tc": 3.63}, "method": "Learned potentials made this structure. NEP89 quenched the two films, and PET-MAD relaxed them, and then, with every mass set to 25 u, melted the middle of the stack at 5000 K, held it at 3200 K for 4.5 ps, cooled it to 1400 K in 9 ps and then to 100 K, and relaxed it. r²SCAN at 500 eV (PAW, Γ point, dipole correction) then relaxed it for up to 12 steps, towards 0.12 eV/Å. Atoms tagged 0 stayed where the potentials put them, and those tagged 2 moved as one body. The undoped stacks' and crystalline oxides' values were calculated beforehand in the DFT code, with the same PAW files. A threshold shift is the vacuum step of a blank, which is the same stack with a layer of HfO₂, less this stack's. In trials with Tc alone, no chain of bonds joined the silica to the hafnia in 8 of 11 cells. The shift of such a cell is that of two separate faces with the oxide between them, and not of a bonded gate stack.", "check_against_measurements": "This method missed its check: for six elements, differences between mean shifts were 0.32 V off, where 0.25 was allowed and predicting no change gives 0.44. That supports a large change's direction, and not its size. The other quantities are unchecked. Measured with Al alone, in other stacks: +40 mV for each 10¹⁴/cm² (Suarez-Segovia et al., IEEE Electron Device Letters), and +0.12 V for 0.56 nm of its oxide (Zheng et al., IEEE Transactions on Electron Devices, 2022). No measured shift was compared for Tc.", "limits": "There is no silicon channel, gate metal or fixed charge, and the layer was put at the interface by hand. The potentials have no explicit long-range electrostatics. PET-MAD's energies favour large dipoles more than r²SCAN's do, so it probably exaggerates differences between layers. The slab's free faces can set its gap. The melt's height is fixed by an assumed volume for each oxide, which the added thickness mostly repeats.", "note": "This is one small glass. Its step scatters from glass to glass by 0.6 to 1.2 V, depending on the layer, so only the mean of many is a prediction. A state's shares are as the DFT code divides it among the atoms, and another division would give other shares.", "zero_of_the_shifts": "The blank only adds HfO₂ to HfO₂, which should shift nothing, yet its vacuum step lies 0.26 ± 0.05 V from that of the stack with no layer, for an unknown cause. So the zero of these shifts is unsure by about that much, and those from the blank were mostly more negative than the measured ones.", "r2SCAN": {"vacuum_step_hafnia_less_silica_eV": -1.495, "slab_gap_eV": 0.834, "highest_filled_state_shares": {"Si": 0.0, "O": 0.96, "Hf": 0.04, "Al": 0.0, "Tc": 0.0}, "lowest_empty_state_shares": {"Si": 0.0, "O": 0.47, "Hf": 0.03, "Al": 0.0, "Tc": 0.5}, "threshold_shift_V": -0.587, "largest_force_left_eV_per_angstrom": 0.076, "dopants": {"Al": {"effective_coordination_number": 4.13, "oxygen_bond_angstrom": 1.805, "share_of_its_oxygens_on_Si": 0.25, "share_of_its_oxygens_on_Hf": 0.81}, "Tc": {"effective_coordination_number": 4.0, "oxygen_bond_angstrom": 1.724, "share_of_its_oxygens_on_Si": 0.0, "share_of_its_oxygens_on_Hf": 0.65}}, "Si_O_Si_bridges": 45, "oxygens_on_one_Si": 6, "O_O_bonds": 0}, "structure_from_the_learned_potentials": {"cell_angstrom": [10.5, 10.5, 30.0], "elements": "Si Si Si O O Si O Si O O O O O Si O Si O Si O O O Si O O Si O O O O O Si Si Si O Si Si O Si O O O O Si O Si O O O O O Si Si O O O Si Si O O O Si O O Si O O O O O O O O Hf O O O Hf O O O O O O O O O O O Hf Hf O O O O Hf O Hf Hf Hf Hf Hf O O O O Hf O Hf O Hf Hf O O O O Hf O O Hf O Hf Hf Hf O O Hf Hf O Hf Hf O O O O Hf O O O O O O O O O O Al O Tc O O O Al Tc O Tc O O O O Al O O O O O O O O O Tc Al O", "tags": "1000001001111010101000100000111111001100000110100011111111101111011010001222122122122221111112211121212112121222112111222112211122122121112212211111111111111111111111111111", "positions_angstrom": [[4.735, 6.071, 11.608], [4.351, 6.326, 8.646], [2.448, 8.462, 7.798], [2.838, 4.144, 5.958], [7.627, 9.33, 5.1], [5.653, 1.527, 7.547], [5.27, 0.635, 8.813], [7.677, 0.293, 5.794], [6.146, 0.677, 6.228], [1.373, 3.836, 10.525], [8.283, 7.853, 12.197], [3.952, 6.141, 10.198], [4.126, 7.368, 12.436], [7.079, 5.138, 5.9], [7.738, 10.017, 10.915], [1.261, 4.443, 6.207], [2.321, 1.942, 12.556], [0.442, 7.311, 6.148], [4.628, 9.101, 10.434], [1.574, 8.473, 6.414], [0.241, 3.421, 5.406], [9.214, 2.897, 5.722], [8.684, 5.32, 11.925], [8.537, 1.519, 5.063], [8.112, 7.9, 5.73], [5.745, 7.101, 8.488], [7.882, 7.853, 7.351], [10.353, 6.924, 7.599], [9.363, 3.947, 9.792], [0.987, 2.308, 16.342], [0.107, 7.532, 9.097], [9.263, 10.133, 10.334], [7.871, 6.563, 11.336], [0.312, 6.134, 9.895], [7.291, 6.694, 8.34], [4.309, 4.074, 6.636], [6.017, 9.177, 12.741], [7.572, 9.313, 12.367], [3.362, 9.729, 8.146], [4.557, 2.524, 6.948], [8.149, 4.062, 5.338], [8.451, 0.153, 7.212], [8.473, 1.536, 8.08], [9.62, 8.736, 9.576], [4.09, 10.285, 9.452], [7.405, 5.312, 7.492], [1.51, 8.34, 9.099], [3.285, 7.091, 7.712], [7.002, 2.208, 8.15], [9.685, 7.836, 5.296], [4.572, 8.897, 12.059], [8.737, 3.792, 11.333], [8.091, 6.634, 9.721], [4.912, 1.933, 11.924], [10.285, 10.257, 11.614], [10.086, 10.167, 13.249], [5.762, 3.24, 12.434], [9.218, 0.995, 9.441], [0.196, 8.864, 14.004], [4.376, 4.826, 8.07], [3.53, 1.092, 11.869], [6.283, 6.428, 11.44], [7.164, 3.294, 11.556], [0.397, 4.545, 9.428], [0.984, 4.418, 7.827], [3.158, 0.783, 10.323], [3.599, 10.1, 12.578], [9.368, 2.627, 7.32], [7.945, 8.113, 16.918], [7.318, 6.586, 5.165], [1.026, 5.926, 5.57], [5.529, 4.662, 5.71], [4.092, 9.972, 16.261], [3.776, 6.48, 23.114], [6.263, 1.234, 24.873], [3.776, 9.98, 23.116], [2.732, 7.656, 18.104], [6.305, 6.48, 22.916], [1.058, 6.476, 22.937], [7.887, 3.813, 19.33], [6.262, 4.732, 24.871], [3.463, 1.226, 24.934], [10.182, 4.671, 21.278], [8.702, 8.228, 24.937], [1.017, 4.727, 24.894], [6.263, 8.237, 24.866], [9.032, 2.973, 23.122], [3.486, 9.478, 18.189], [0.017, 1.221, 17.82], [0.902, 9.964, 20.86], [4.558, 7.663, 21.153], [0.576, 3.065, 19.07], [4.841, 1.058, 17.242], [6.304, 9.987, 22.912], [2.314, 6.477, 24.517], [4.145, 7.778, 16.55], [9.67, 8.489, 17.944], [2.005, 1.638, 14.739], [10.15, 1.225, 23.417], [2.211, 3.253, 17.852], [7.555, 9.978, 24.501], [9.136, 2.748, 17.011], [1.059, 9.978, 22.936], [5.813, 10.383, 19.451], [4.496, 1.675, 21.1], [2.314, 2.976, 24.516], [10.179, 8.257, 21.36], [10.147, 4.725, 23.419], [0.019, 9.998, 19.037], [7.555, 6.478, 24.504], [2.314, 9.977, 24.517], [9.032, 9.976, 23.12], [7.57, 6.372, 20.497], [3.764, 2.972, 19.073], [6.307, 2.976, 22.914], [5.678, 6.403, 20.189], [5.964, 9.264, 15.791], [2.715, 10.334, 20.545], [7.555, 2.974, 24.503], [3.462, 8.227, 24.933], [4.894, 4.73, 23.398], [5.052, 2.515, 15.728], [9.463, 6.472, 20.712], [1.06, 2.972, 22.935], [3.778, 2.979, 23.118], [2.826, 6.324, 21.041], [3.86, 0.811, 19.3], [1.56, 5.072, 16.874], [4.893, 8.231, 23.395], [4.895, 1.23, 23.397], [10.068, 10.149, 16.576], [1.018, 8.229, 24.894], [8.701, 4.724, 24.935], [0.33, 0.917, 13.968], [10.148, 8.228, 23.419], [3.648, 6.119, 19.158], [0.222, 1.377, 21.209], [2.085, 1.218, 18.211], [1.019, 1.229, 24.894], [8.705, 1.224, 24.936], [5.965, 7.102, 18.265], [9.032, 6.477, 23.125], [3.461, 4.729, 24.932], [1.886, 7.721, 20.026], [8.384, 5.394, 17.15], [0.746, 9.231, 15.599], [9.966, 6.807, 18.871], [1.274, 5.134, 15.11], [10.22, 5.708, 14.946], [9.806, 2.947, 12.177], [6.357, 3.511, 17.012], [0.702, 3.192, 20.93], [7.507, 0.043, 19.718], [7.828, 0.84, 21.141], [6.22, 7.654, 16.57], [8.289, 0.955, 18.468], [2.294, 4.226, 20.944], [4.759, 4.561, 12.213], [2.283, 6.338, 14.545], [3.882, 3.312, 20.862], [4.788, 4.832, 21.194], [5.954, 3.096, 14.037], [3.311, 3.328, 15.974], [8.169, 8.936, 19.601], [1.393, 3.758, 13.904], [1.014, 8.027, 16.947], [2.191, 10.197, 15.568], [8.443, 10.136, 13.456], [6.325, 6.418, 15.472], [7.963, 3.851, 17.648], [1.029, 3.132, 12.079], [4.047, 1.06, 14.788]]}, "structure_after_r2SCAN": {"cell_angstrom": [10.5, 10.5, 30.0], "elements": "Si Si Si O O Si O Si O O O O O Si O Si O Si O O O Si O O Si O O O O O Si Si Si O Si Si O Si O O O O Si O Si O O O O O Si Si O O O Si Si O O O Si O O Si O O O O O O O O Hf O O O Hf O O O O O O O O O O O Hf Hf O O O O Hf O Hf Hf Hf Hf Hf O O O O Hf O Hf O Hf Hf O O O O Hf O O Hf O Hf Hf Hf O O Hf Hf O Hf Hf O O O O Hf O O O O O O O O O O Al O Tc O O O Al Tc O Tc O O O O Al O O O O O O O O O Tc Al O", "tags": "1000001001111010101000100000111111001100000110100011111111101111011010001222122122122221111112211121212112121222112111222112211122122121112212211111111111111111111111111111", "positions_angstrom": [[4.697, 6.139, 11.605], [4.351, 6.326, 8.646], [2.448, 8.462, 7.798], [2.838, 4.144, 5.958], [7.627, 9.33, 5.1], [5.653, 1.527, 7.547], [5.257, 0.66, 8.824], [7.677, 0.293, 5.794], [6.146, 0.677, 6.228], [1.305, 3.81, 10.452], [8.248, 7.89, 12.199], [3.924, 6.186, 10.193], [4.095, 7.434, 12.434], [7.079, 5.138, 5.9], [7.714, 10.001, 10.829], [1.261, 4.443, 6.207], [2.242, 2.002, 12.491], [0.442, 7.311, 6.148], [4.596, 9.141, 10.432], [1.574, 8.473, 6.414], [0.241, 3.421, 5.406], [9.214, 2.897, 5.722], [8.64, 5.342, 11.916], [8.537, 1.519, 5.063], [8.112, 7.9, 5.73], [5.745, 7.101, 8.488], [7.882, 7.853, 7.351], [10.353, 6.924, 7.599], [9.287, 4.008, 9.731], [0.722, 2.573, 16.144], [0.112, 7.533, 9.091], [9.246, 10.14, 10.272], [7.838, 6.597, 11.337], [0.296, 6.139, 9.894], [7.291, 6.694, 8.34], [4.309, 4.074, 6.636], [5.988, 9.243, 12.706], [7.535, 9.356, 12.305], [3.362, 9.729, 8.146], [4.557, 2.524, 6.948], [8.149, 4.062, 5.338], [8.451, 0.153, 7.212], [8.473, 1.536, 8.08], [9.621, 8.746, 9.537], [4.065, 10.317, 9.444], [7.405, 5.312, 7.492], [1.516, 8.335, 9.103], [3.285, 7.091, 7.712], [7.002, 2.208, 8.15], [9.685, 7.836, 5.296], [4.536, 8.96, 12.05], [8.651, 3.837, 11.262], [8.076, 6.662, 9.729], [4.846, 2.008, 11.91], [10.264, 10.318, 11.538], [10.018, 10.289, 13.152], [5.695, 3.322, 12.393], [9.227, 1.025, 9.428], [0.143, 9.002, 13.914], [4.376, 4.826, 8.07], [3.48, 1.15, 11.85], [6.249, 6.471, 11.445], [7.067, 3.375, 11.482], [0.345, 4.56, 9.382], [0.984, 4.418, 7.827], [3.121, 0.812, 10.308], [3.572, 10.168, 12.582], [9.368, 2.627, 7.32], [7.72, 8.262, 16.651], [7.318, 6.586, 5.165], [1.026, 5.926, 5.57], [5.529, 4.662, 5.71], [3.967, 10.244, 16.129], [3.44, 6.822, 22.904], [5.928, 1.576, 24.663], [3.44, 10.321, 22.906], [2.493, 7.992, 17.986], [5.97, 6.822, 22.706], [0.723, 6.818, 22.727], [7.919, 4.243, 19.003], [5.927, 5.073, 24.66], [3.128, 1.568, 24.724], [9.87, 5.002, 21.065], [8.367, 8.57, 24.726], [0.682, 5.068, 24.683], [5.928, 8.578, 24.656], [8.697, 3.315, 22.912], [3.315, 9.774, 18.048], [-0.274, 1.509, 17.59], [0.548, 10.312, 20.67], [4.24, 7.98, 20.929], [0.257, 3.351, 18.835], [4.708, 1.326, 17.13], [5.969, 10.329, 22.702], [1.979, 6.819, 24.307], [3.964, 8.046, 16.413], [9.41, 8.764, 17.748], [1.868, 1.842, 14.646], [9.815, 1.567, 23.207], [1.914, 3.54, 17.65], [7.22, 10.32, 24.291], [8.802, 2.926, 16.671], [0.724, 10.32, 22.726], [5.516, 10.683, 19.404], [4.155, 1.986, 20.929], [1.979, 3.318, 24.306], [9.826, 8.602, 21.138], [9.812, 5.067, 23.209], [-0.336, 10.322, 18.846], [7.22, 6.82, 24.294], [1.979, 10.319, 24.307], [8.697, 10.318, 22.91], [7.256, 6.666, 20.294], [3.463, 3.275, 18.887], [5.972, 3.318, 22.704], [5.364, 6.688, 20.018], [5.783, 9.464, 15.59], [2.367, 10.629, 20.333], [7.22, 3.316, 24.293], [3.127, 8.569, 24.723], [4.558, 5.072, 23.187], [4.882, 2.774, 15.652], [9.149, 6.796, 20.503], [0.724, 3.313, 22.724], [3.443, 3.32, 22.908], [2.501, 6.621, 20.865], [3.558, 1.11, 19.146], [1.227, 5.294, 16.55], [4.558, 8.573, 23.185], [4.56, 1.571, 23.187], [9.851, 10.388, 16.375], [0.683, 8.57, 24.684], [8.366, 5.066, 24.724], [0.224, 1.065, 13.858], [9.813, 8.569, 23.209], [3.373, 6.431, 18.97], [-0.102, 1.727, 20.989], [1.814, 1.503, 18.007], [0.684, 1.571, 24.684], [8.37, 1.566, 24.725], [5.771, 7.153, 17.99], [8.697, 6.819, 22.914], [3.126, 5.071, 24.722], [1.57, 8.007, 19.841], [8.34, 5.638, 16.689], [0.605, 9.481, 15.49], [9.668, 7.08, 18.661], [1.035, 5.368, 14.787], [10.012, 5.96, 14.499], [9.688, 2.928, 12.076], [6.115, 3.948, 16.897], [0.366, 3.521, 20.71], [7.226, 0.304, 19.492], [7.67, 1.034, 20.917], [5.993, 7.843, 16.361], [7.911, 1.235, 18.211], [1.97, 4.536, 20.722], [4.684, 4.634, 12.214], [2.088, 6.542, 14.255], [3.553, 3.619, 20.675], [4.452, 5.145, 21.001], [5.917, 3.206, 13.996], [3.101, 3.526, 15.832], [7.827, 9.177, 19.272], [1.228, 3.917, 13.699], [0.804, 8.29, 16.829], [2.047, 10.443, 15.509], [8.384, 10.238, 13.361], [6.045, 6.641, 15.216], [7.81, 4.186, 17.326], [0.905, 3.11, 11.97], [3.918, 1.299, 14.685]]}, "run_times": ["melt and quench of 2 cells with the learned potential PET-MAD, 64 runs (172 atoms): 3,551 to 6,414 s each on 4 vCPUs (AMD EPYC, Intel Xeon).", "r²SCAN relaxation, 128 runs (172 atoms): 168 to 1,793 s each on 16 vCPUs (AMD EPYC, Intel Xeon).", "HSE06 single point, 2 runs (172 atoms): 1,101 to 1,253 s each on 16 vCPUs (AMD EPYC, Intel Xeon)."]}